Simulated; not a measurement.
{"formula": "Er(OH)2Cl", "space_group": "P2_1/m", "property": "orbital make-up of the electronic states", "method": {"name": "r²SCAN+rVV10, with Löwdin's projections of the states", "program": "our DFT code", "known_error": "In our tests on 61 crystals, our DFT code and VASP agreed within 0.05 eV on a centre and 1 point on a share nine times in ten, but another choice of orbitals often changes a share by 10 to 60% of itself, and typically moves a centre by 0.1 eV, or by 0.3 for an early metal's d and 0.7 for a metal's p."}, "notes": ["Our DFT code projects the states on free atoms' orbitals, made orthogonal by Löwdin's method, and our own script averages over energy, so counts and shares are approximate.", "A shell's centre is the mean energy of the middle 80% of its filled states, over all its element's atoms, and its marks are the means around their 10% and 90% points. Its count includes its share of the bonds, so a formally empty shell has one too.", "What a shell has below the lowest energy that is counted, as in the 2s bands of N, O and F, is left out, so its count can be short.", "Energies are from the valence-band top, and states are counted down to −12 eV. A shell may have gaps between its marks, so its centre is a mean and needn't be a level. Weight in a distant band can pull a mark far out, and the centre too.", "The shares of the highest filled and the lowest empty state are means over any states that are degenerate with them. Those within 0.3 eV can differ, since a flatter band nearby can outweigh that state.", "The rest of the states lies in shells that aren't named, such as most elements' outer s, or in no orbital, as between the atoms. Most metals' empty p shells aren't projected on, so their neighbours' counts and shares take in part of that weight.", "The d shell of Er is wide enough to take in part of the neighbours' states, so its weight in the filled states can be too high.", "The remaining notes are on the crystal's structure and ground state.", "Er is calculated as trivalent, with its 4f electrons held in the core, so their moment and levels are left out. Its PAW file is pslibrary's, regenerated with an added f projector that was set by agreement with VASP.", "The gap in r²SCAN+rVV10 is usually too narrow, but the 4f levels that are left out, above all Pr's and Tb's, can really lie inside a wide gap, and make the real one narrower still."], "values": {"filled_shells": {"Er 5d": {"electrons_per_atom": 1.2, "centre_eV": -2.98, "lower_mark_eV": -5.9, "upper_mark_eV": -1.2}, "O 2p": {"electrons_per_atom": 4.9, "centre_eV": -2.94, "lower_mark_eV": -5.9, "upper_mark_eV": -1.0}, "H 1s": {"electrons_per_atom": 0.3, "centre_eV": -5.65, "lower_mark_eV": -6.3, "upper_mark_eV": -3.8}, "Cl 3p": {"electrons_per_atom": 5.5, "centre_eV": -1.47, "lower_mark_eV": -3.0, "upper_mark_eV": -0.5}}, "shares_within_0.3_eV_of_the_valence_band_top_percent": {"Cl 3p": 73, "O 2p": 25, "Er 5d": 1, "the rest": 1}, "shares_within_0.3_eV_of_the_conduction_band_bottom_percent": {"Er 5d": 77, "H 1s": 4, "O 2p": 3, "Cl 3p": 1, "the rest": 16}, "shares_of_the_highest_filled_state_percent": {"Cl 3p": 69, "O 2p": 30, "the rest": 1}, "shares_of_the_lowest_empty_state_percent": {"Er 5d": 76, "H 1s": 5, "O 2p": 2, "the rest": 17}}, "structure": {"cell": {"a": 6.113, "b": 3.544, "c": 6.541, "beta": 106.14}, "sites": [["Er", "2e", 0.2162, 0.25, 0.3892], ["O", "2e", 0.0476, 0.25, 0.6609], ["O", "2e", 0.6044, 0.25, 0.4085], ["H", "2e", 0.1425, 0.25, 0.8067], ["H", "2e", 0.6247, 0.25, 0.2668], ["Cl", "2e", 0.7298, 0.25, 0.9275]], "relaxed_in": "r²SCAN+rVV10", "starting_structure": "a measured one from the Crystallography Open Database"}, "ground_state": {"method": "r²SCAN+rVV10", "program": "our DFT code", "energy_above_hull_meV_per_atom": 0, "magnetic_order_without_4f_moments": "none"}, "run_times": {"this_property": ["Our DFT code, r²SCAN+rVV10 single point with density of states (12 atoms, 140 k-points, 1,440-point k-mesh for the density of states): 15 s on 16 vCPUs (AMD EPYC)."]}}